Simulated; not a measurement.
{"formula": "MnRh5Zn6", "space_group": "Immm", "property": "Bader charges", "method": {"name": "r²SCAN, with Bader's analysis of the density", "program": "our DFT code", "known_error": "In our tests on over 100 crystals, our DFT code's and VASP's mean charges of an element differed by 0.01 e in the median, and by about 0.3 e at most, in perchlorates, where our DFT code's match a calculation with all the electrons."}, "notes": ["Sites are numbered by element in the order of the structure's list, and are given only where an element's atoms differ by 0.05 e or more.", "A Bader charge is not an oxidation state: in a salt it's usually smaller, and in an alloy it also counts how the atoms share the space.", "Our own script averages the atoms' charges, and gives any maximum of the density on a bond between two like atoms of a non-metal or metalloid to those atoms.", "Electrons between the atoms, as in an electride, count as an atom's unless the density has a maximum there.", "The remaining notes are on the crystal's structure and ground state.", "r²SCAN can give a metal moments that are too large, or that the real one lacks, and can choose the wrong order."], "structure": {"cell": {"a": 4.217, "b": 6.047, "c": 12.669}, "sites": [["Mn", "2a", 0, 0, 0], ["Rh", "2d", 0.5, 0, 0.5], ["Rh", "4i", 0, 0, 0.3323], ["Rh", "4j", 0.5, 0, 0.1542], ["Zn", "4h", 0, 0.2327, 0.5], ["Zn", "8l", 0, 0.2583, 0.1724]], "relaxed_in": "r²SCAN", "starting_structure": "a calculated one from the Alexandria database"}, "values": {"mean_charges_e": {"Mn": 0.75, "Rh": -0.58, "Zn": 0.36}, "charges_of_unlike_sites_e": {"Rh1": -0.6, "Rh2": -0.52, "Rh3": -0.64, "Zn1": 0.32, "Zn2": 0.38}, "mean_basin_volumes_Å3": {"Mn": 11.7, "Rh": 16.7, "Zn": 11.0}}, "ground_state": {"method": "r²SCAN", "program": "our DFT code", "energy_above_hull_meV_per_atom": 0, "magnetic_order": "antiferromagnetic"}, "run_times": {"this_property": ["Our DFT code, r²SCAN single point with Bader charges (24 atoms, 256 k-points, spin-polarised): 87 s on 16 vCPUs (AMD EPYC)."]}}